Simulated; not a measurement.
{"formula": "YScSe3", "space_group": "Pnma", "property": "refractive index and optical absorption", "method": {"name": "r²SCAN by independent particles, moved to HSE06's gap, without excitons, local fields, phonons or spin–orbit coupling", "program": "dft", "known_error": "In our tests on 54 crystals with direct gaps over 1.2 eV, it missed the refractive index measured below the gap by 3% on average, while Abbe numbers were about a quarter too high, and absorption near the edge was often only half the measured."}, "notes": ["The onsets share the error of HSE06's gap. In our tests on 150 semiconductors to which it gave 1 to 4 eV, HSE06 missed the measured gap by 0.3 eV on average, and was up to about 1 eV too narrow in ionic ones.", "The remaining notes are on the crystal's structure and ground state.", "The gap in r²SCAN is typically 20 to 30% too narrow, by our tests."], "caution": "Some of these results are doubtful; see the notes after them.", "values": {"refractive_index_at_long_wavelengths": 2.79, "electronic_permittivity": 7.8, "refractive_index_at_589_nm": 3.13, "refractive_index_at_589_nm_by_polarisation": {"along a": 3.2, "along b": 3.1, "along c": 3.08}, "birefringence_at_long_wavelengths": 0.078, "birefringence_at_589_nm": 0.126, "abbe_number": null, "onset_of_direct_absorption_at_1_per_μm_eV": 2.52, "onset_above_band_gap_eV": 0.36, "onset_of_direct_absorption_at_10_per_μm_eV": 2.77, "direct_absorption_at_589_nm_per_μm": 0, "efficiency_of_an_ideal_solar_cell_0.5_μm_thick_by_direct_absorption_percent": 10.9}, "structure": {"cell": {"a": 7.321, "b": 9.966, "c": 6.662}, "sites": [["Y", "4c", 0.1065, 0.25, 0.4559], ["Sc", "4a", 0, 0, 0], ["Se", "4c", 0.4541, 0.25, 0.6476], ["Se", "8d", 0.1824, 0.5712, 0.6731]], "relaxed_in": "r²SCAN", "starting_structure": "a calculated one from the Alexandria database"}, "ground_state": {"method": "r²SCAN", "program": "dft", "energy_above_hull_meV_per_atom": 22, "magnetic_order": "none"}, "notes_on_the_results": {"notes": ["Every transition is moved up by 0.58 eV, which makes the least direct gap 2.37 eV, as in HSE06. The band gap in HSE06 is 2.16 eV, and without phonons nothing is absorbed between the two.", "The transition across r²SCAN's least direct gap, at Γ, is weak: its Kane energy 2|p|²/m is 0.31 eV, as a mean over polarisations (0.71 along a, 0.22 along b and 0.00 along c). That is summed over the 2 transitions within about 0.03 eV of the lowest. The first transition at that point whose mean Kane energy is 1 eV or more lies 0.20 eV higher.", "Some polarisation reaches 1 per μm at 2.49 eV, and at 2.58 eV all of them do, a spread of 0.08 eV. By axis, it is first reached at 2.51 eV along a, 2.58 eV along b and 2.49 eV along c.", "Up to 9 eV, the mean ε₂, smoothed by 0.1 eV, has a peak of 10 at 4.2 eV.", "The mean index rises by 0.4701 from 656 to 486 nm, for an Abbe number of 4.5, which doesn't count, since the crystal absorbs at or near those wavelengths.", "Sunlight (AM1.5G) offers 11.3 mA/cm² above the band gap of 2.16 eV, of which a film 500 nm thick on a mirror, with no reflection at its front, absorbs 6.4 by direct transitions. With only the radiative loss of a perfect absorber with that gap, a film's efficiency would be 10.9%.", "Spin–orbit coupling, which is left out, narrows the band gap by 0.09 eV, and may move the onsets by as much."]}, "run_times": {"this_property": ["HSE06 single point with band energies (20 atoms, 24 k-points, bands at 4 k-points): 46 s on 16 vCPUs (AMD EPYC).", "r²SCAN single point with independent-particle optics (20 atoms, 36 k-points, 18-point k-mesh for the optics, 269 bands, k·p interpolation between the k-points): 2.6 min on 4 vCPUs (AMD EPYC).", "r²SCAN single point with independent-particle optics (20 atoms, 36 k-points, 1 k-point for the optics, 75 empty bands): 35 s on 4 vCPUs (AMD EPYC).", "Together these used 25 vCPU-minutes."]}}